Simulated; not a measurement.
{"formula": "Ba2MgWO6", "space_group": "Fm-3m", "property": "the electronic and static permittivities, Born charges and optical vibrations at Γ", "method": {"name": "the dielectric response, starting from the crystal as relaxed in r²SCAN+D3", "program": "our DFT code", "run_in": "r²SCAN+D3", "as_run": ["Our DFT code calculated the response to a field and the vibrations at Γ by perturbation theory in r²SCAN+D3, for the relaxed crystal."], "by_quantity": ["birefringence: r²SCAN+D3, of the electrons alone, at long wavelengths; in size", "refractive index: r²SCAN+D3, of the electrons alone, at long wavelengths"], "in_general": "Perturbation theory gives the electronic permittivity and, except in most magnets, the Born charges. Where it can't take the ground state's functional, another stands in. Harmonic vibrations give the ions' part. Against measurements, r²SCAN's electronic permittivity was typically 5% off (HSE06's 2%), at worst 31% high or 66% low, and the top frequency 3%. Across 120 crystals, r²SCAN's static permittivity was typically 4% off below 20, and 21% above. Our DFT code gives the electrons' response and force constants. A repeat uses VASP. Our own scripts take slopes where runs give only forces or Berry phases, impose symmetry and sum rules, find the modes, and apply Gonze and Lee's formulas."}, "notes": ["Our DFT code calculated the response to a field and the vibrations at Γ by perturbation theory in r²SCAN+D3, for the relaxed crystal."], "structure": {"cell": {"a": 8.085}, "sites": [["Ba", "8c", 0.25, 0.25, 0.25], ["Mg", "4a", 0, 0, 0], ["W", "4b", 0.5, 0.5, 0.5], ["O", "24e", 0.2615, 0, 0]], "relaxed_in": "r²SCAN+D3", "starting_structure": "a measured one from the Crystallography Open Database"}, "values": {"electronic_permittivity": 4.24, "static_permittivity": 19.8, "refractive_index": 2.058, "birefringence": 0, "lowest_optical_vibration_at_Γ_in_cm⁻¹": 125, "highest_vibration_at_Γ_without_the_longitudinal_shift_in_cm⁻¹": 819, "highest_vibration_at_Γ_with_the_longitudinal_shift_in_cm⁻¹": 819}, "notes_on_the_results": {"notes": ["Electronic permittivity ε∞, with the ions held: 4.24. Well below the gap and above the vibrations, the mean gives a refractive index of 2.058.", "Born charges in e, as means over directions: Ba +2.79, Mg +2.87, W +6.54, O −2.50 (principal values −3.66, −1.92 and −1.92).", "Static permittivity, with the ions free and the cell held: 19.8. Of the 15.5 that the ions add to the mean, 9.10 comes from the vibration at 293 cm⁻¹ (kinetic energy 49% O and 42% Mg) and 5.25 from that at 141 cm⁻¹ (52% Ba, 30% W and 17% O). The polar vibrations' mean frequency, weighted by what each adds and taken over inverse squares, is 203 cm⁻¹.", "Optical vibrations at Γ, without the longitudinal shift, in cm⁻¹: 125 (×3), 141* (×3), 147 (×3), 274 (×3), 293* (×3), 331* (×3), 444 (×3), 566 (×2), 600* (×3), 819. Those marked * are infrared-active. The lowest one's kinetic energy is 100% Ba, and the highest one's 100% O. With the field that a long polar wave brings, the polar vibrations reach 711 cm⁻¹ at most, so the highest frequency is still the 819 of one that isn't polar."]}, "run_times": {"this_calculation": ["Our DFT code, r²SCAN+D3 DFPT Γ-point phonons, permittivity and Born charges with their ground state (10 atoms, 4×4×4 k-mesh, 4×4×4 k-mesh for the field's response in a reduced basis): 2.5 min on 4 vCPUs (AMD EPYC)."]}}